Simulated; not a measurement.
{"formula": "InP", "space_group": "F-43m", "property": "relaxed structure and ground state", "method": {"name": "rev-vdW-DF2", "program": "VASP 6.6.1", "in_general": "The crystal is relaxed with density functional theory in VASP, a plane-wave PAW code, using rev-vdW-DF2, a nonlocal van der Waals functional, with spin. DFT starts from a learned potential's guess (PET-MAD or PET-OMat) where that lies near the starting structure, and from the starting structure too where the guess goes far. A few collinear magnetic orders are tried wherever a moment survives, and the relaxation keeps the starting symmetry unless such an order lowers it. All this is at 0 K, for perfectly ordered crystals, without zero-point energy, spin–orbit coupling or a Hubbard U. VASP gives the energies, forces and stresses, and our own optimiser moves the atoms and the cell, with the stress corrected for the finite cutoff."}, "values": {"volume_Å3_per_atom": 26.01, "density_g_per_cm3": 4.65, "formation_energy_eV_per_atom": -0.205, "band_gap_eV": 0.41, "least_direct_gap_eV": 0.41, "magnetic_order": "none"}, "structure": {"cell": {"a": 5.926}, "sites": [["In", "4a", 0, 0, 0], ["P", "4c", 0.25, 0.25, 0.25]], "relaxed_in": "rev-vdW-DF2", "starting_structure": "a measured one from the Crystallography Open Database", "before_relaxation": {"space_group": "F-43m", "cell": {"a": 5.869}, "sites": [["In", "4a", 0, 0, 0], ["P", "4c", 0.25, 0.25, 0.25]]}}, "measured": ["Measured at an unlisted temperature: a = 5.869 Å (Wyckoff, Crystal Structures, volume 1, 1963; COD 9008852). The relaxed volume is 2.9% larger."], "notes_on_the_results": {"notes": ["Relaxed InP: space group F-43m, 2 atoms in the primitive cell, 26.01 Å³ per atom, 4.65 g/cm³", "Neighbours: In has 4 P at 2.57 Å [InP₄ tetrahedron]. P has 4 In at 2.57 Å.", "Formation energy: −0.205 eV per atom, from tetragonal In (space group I4/mmm) and black P (space group Cmce; measured enthalpies start from red P or else from white P, which lies higher).", "Magnetism: no moments survive from a start with parallel spins.", "Band gap (rev-vdW-DF2): 0.41 eV, direct, at Γ."]}, "run_times": {"this_calculation": ["VASP, rev-vdW-DF2 single point, 2 runs (2 atoms): 10 s (5×5×5 k-mesh, spin-polarised, light settings) and 15 s (7×7×7 k-mesh) on 16 vCPUs (AMD EPYC).", "The learned potential PET-OMat, finite-difference Hessian to precondition DFT's relaxation (2 atoms): 10 s on 4 vCPUs (AMD EPYC).", "VASP, rev-vdW-DF2 relaxation (2 atoms, 6×6×6 k-mesh, 3 steps): 20 s on 16 vCPUs (AMD EPYC).", "VASP, rev-vdW-DF2 single point with band energies (2 atoms, 7×7×7 k-mesh, bands at 98 k-points): 19 s on 16 vCPUs (AMD EPYC).", "Together these used 18 vCPU-minutes."]}}